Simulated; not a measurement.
{"formula": "CdCoP2O7", "space_group": "P1", "property": "magnetic ground state among collinear orders", "method": {"name": "r²SCAN+U (U = 2.3 eV on Co)", "program": "dft", "known_error": "On oxides and halides with a U in our tests, it told rightly whether a magnet has a net moment or is an antiferromagnet in 158 of 184, missed measured ordered moments by 0.3 μB on average, and gave an order to 10 of 11 that really have none. Its competing phases and elements may have used any of our builds. Put on one zero, their energies agreed within 0.13 meV per atom in nine of ten, but about one magnetic run in fifty ended in another state."}, "notes": ["The moments are spins alone, and a site's is that within a sphere whose radius is about 0.4 of its atom's shortest bond.", "In our tests on oxides, the gap in r²SCAN with a U missed measured ones by 0.5 eV on average, and was about as often too wide as too narrow.", "With a U, an order of the d orbitals can distort a crystal far more than it really does."], "caution": "Some of these results are doubtful; see the notes after them.", "structure": {"cell": {"a": 4.541, "b": 5.408, "c": 5.429, "alpha": 104.21, "beta": 96.91, "gamma": 97.08}, "sites": [["Cd", "1a", 0, 0, 0], ["Co", "1a", 0.994, 0.6149, 0.3856], ["P", "1a", 0.4075, 0.5109, 0.9202], ["P", "1a", 0.5837, 0.0827, 0.4943], ["O", "1a", 0.2095, 0.4094, 0.0946], ["O", "1a", 0.2422, 0.6493, 0.7494], ["O", "1a", 0.288, 0.9333, 0.3361], ["O", "1a", 0.4941, 0.249, 0.754], ["O", "1a", 0.7045, 0.6681, 0.0683], ["O", "1a", 0.7504, 0.2552, 0.3574], ["O", "1a", 0.7809, 0.9077, 0.5947]], "relaxed_in": "r²SCAN+U (U = 2.3 eV on Co)", "starting_structure": "a calculated one from the Open Quantum Materials Database"}, "values": {"magnetic_order": "antiferromagnetic", "kind_of_order_is_decided_in_this_method": true, "net_moment_μB_per_formula_unit": 0.0, "site_moments_μB": {"Co": [2.65, -2.65]}, "list_of_orders": [{"order": "the ground state's order (spins opposed in all of the Co–Co pairs at 4.54 Å, none at 5.41 Å and none at 5.43 Å)", "energy_meV_per_magnetic_atom": -2.1}, {"order": "spins opposed in none of the Co–Co pairs at 4.54 Å, all at 5.41 Å and all at 5.43 Å", "energy_meV_per_magnetic_atom": -1.9}, {"order": "spins opposed in all of the Co–Co pairs at 4.54 Å, none at 5.41 Å and all at 5.43 Å", "energy_meV_per_magnetic_atom": -1.2}, {"order": "spins opposed in none of the Co–Co pairs at 4.54 Å, all at 5.41 Å and none at 5.43 Å", "energy_meV_per_magnetic_atom": -1.1}, {"order": "parallel spins", "energy_meV_per_magnetic_atom": 0}]}, "ground_state": {"method": "r²SCAN+U", "program": "dft", "energy_above_hull_meV_per_atom": 1}, "notes_on_the_results": {"notes": ["By their coarse meshes of k-points, the list's energies can be several meV off.", "The crystal's structure is within 0.1 Å of space group C2.", "The crystal's relaxation began in space group C2 with 11 atoms in the primitive cell, and didn't keep that symmetry.", "Spins are opposed in all of the Co–Co pairs at 4.54 Å and in none at 5.41 Å. The spins form alternating (100) layers, 4.5 Å apart.", "This is the lowest state found from nine collinear starts. The list's distances and energies, per Co, are from rougher runs with fewer k-points, on the structure relaxed from parallel spins. With the full k-points, and relaxed only where that promised a gain, this state lies 2.1 meV per Co below parallel spins. Relaxing this order promised next to no gain, so its structure is the one to which the parallel start relaxed. The list leaves out further states, from −0.9 up.", "The electrons with a U may settle in several states, and this is the lowest that a search found in this cell. The orbitals with a U have less symmetry than the starting structure, and the atoms were free to follow."]}}